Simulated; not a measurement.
{"formula": "PbZrO3", "space_group": "Pbam", "property": "point defect", "of": {"defect": "interstitial H"}, "method": {"name": "r²SCAN supercell at one k-point, searched from several starting structures in PBEsol, corrected for its size, and set against HSE06's band edges, with the energies of the states that are stable or nearly so from a larger supercell of 160 atoms", "program": "VASP 6.6.1, with our DFT code for the band edges and the permittivity, and pydefect 0.10.1 for the correction", "known_error": "Hydrogen's levels were 0.07 eV from measured ones on average in eight semiconductors, though in wide gaps it came out deep where a shallow state is also seen; formation energies were 0.5 eV off for Schottky and Frenkel pairs, nearly all in halides, and a like calculation of neutral oxygen vacancies was 0.8 eV off; those tests had no larger supercell."}, "notes": ["Charges from +1 to −3 were calculated, in a supercell of 80 atoms whose images lie 10.1 Å apart. There, at one mean-value k-point, away from Γ, VASP relaxed 54 defect structures with PBEsol, and then, with r²SCAN, the best at each charge that the defect held. A relaxation stops, often at its first step in the second functional, once it is predicted to gain under 4 meV more in the first or 8 meV in the second, and that gain is counted. One that runs out of steps may have up to 50 meV left. The size correction (after Kumagai and Oba) uses a static permittivity of 45 to 153 by axis.", "A charge more negative than −1 would be unusual for this defect, and isn't counted. Its last electrons may be trapped on the host's atoms beside it. Whether a charge more negative than −1 is stable isn't known, since that turns on an energy that this method can't give.", "Only its likeliest places were calculated, so a lower one may have been missed. Only the nearest neighbours are listed, so longer bonds may be left out. In such a compound of Pb, HSE06's gap may be too wide as well as too narrow, and the levels' depths err with it. The edges' error also passes into the formation energies of charged states, and of those with a shallow or localised carrier.", "The remaining notes are on the crystal's structure and ground state.", "The gap in r²SCAN is typically 20 to 30% too narrow, by our tests.", "With spin–orbit coupling a gap in r²SCAN is usually too narrow, so it needn't be nearer the real one than the gap without."], "caution": "Some of these results are doubtful; see the notes after them.", "structure": {"cell": {"a": 5.917, "b": 11.825, "c": 8.221}, "sites": [["Pb", "4g", 0.2027, 0.1302, 0], ["Pb", "4h", 0.1936, 0.1243, 0.5], ["Zr", "8i", 0.2397, 0.3762, 0.2504], ["O", "4e", 0, 0, 0.2964], ["O", "4f", 0, 0.5, 0.269], ["O", "4g", 0.1987, 0.9031, 0], ["O", "4h", 0.2233, 0.8444, 0.5], ["O", "8i", 0.0328, 0.2383, 0.2205]], "relaxed_in": "r²SCAN", "starting_structure": "a measured one from the Crystallography Open Database"}, "values": {"host_band_gap_eV": 3.86, "stable_charges": [1, -1], "further_charges_may_be_stable": true, "transition_levels": [{"charges": "+1/-1", "above_valence_band_eV": 2.94, "below_conduction_band_eV": 0.92}], "formation_energy_with_fermi_level_at_valence_band_top_eV": {"+1": -1.17, "-1": 4.71}, "formation_energy_with_fermi_level_in_mid_gap_eV": 0.76, "growth_for_these_energies": {"favours_the_defect": "most", "chemical_potentials_from_elements_at_0_K_eV": {"H": -0.71}, "in_equilibrium_with": ["H₂ gas at 1000 K and 1 bar"]}}, "ground_state": {"method": "r²SCAN", "program": "our DFT code", "energy_above_hull_meV_per_atom": 34, "magnetic_order": "none"}, "notes_on_the_results": {"notes": ["Aligned by the mean electrostatic potential, HSE06's valence-band top lies 0.44 eV below r²SCAN's, and its conduction-band bottom 0.14 eV above r²SCAN's, whose gap is 3.27 eV with the supercell's settings. These values leave out spin–orbit coupling, which narrows the ground state's gap by 0.29 eV. Unless it is said below, a deep level stays put while those edges move, so its depth changes by that edge's shift.", "With r²SCAN, VASP also relaxed the states that are stable or nearly so in a larger supercell, of 160 atoms whose images lie 14.4 Å apart, and corrected them likewise. That changed their energies by 0.00 eV at +1, +0.01 eV at 0, +0.04 eV at −1, +0.06 eV at −2 and +0.05 eV at −3. The results include those changes, while the structures, the relaxation that follows a capture and any other state's energy are the first cell's. Counting from the valence-band top, the first cell alone gave (+1/−1) at 2.92 eV; (−1/−3) at 3.75 eV. Not all of that is settled.", "The level (+1/−1) takes more than one electron at once (negative U), and there the charge 0 lies 0.73 eV higher with its electron self-trapped (and its self-interaction taken out).", "At a charge of +1, it has 1 O at 0.97 Å. At a charge of −1, it has 3 O at 2.17 to 2.39 Å, 2 Zr at 2.20 Å and 2 Pb at 2.23 to 2.46 Å. At a charge of −3, it has 2 Pb at 2.04 to 2.36 Å, 2 Zr at 2.15 Å and 3 O at 2.27 to 2.39 Å, and one O atom has moved 1.1 Å away from it.", "The following capture's numbers are only for information, and aren't settled, since the energy of one of its two charges isn't. At a charge of −3 the defect can capture a hole from the valence-band top, which frees 3.59 eV. The atoms then rearrange, by 17.7 amu^½ Å in mass-weighted distance, and give 0.94 eV to phonons, so the emission peaks at 2.65 eV. Of that relaxation, 0.28 eV is the correction for the cell's size, mostly for the ions' polarisation beyond it. The motion and its forces are only those within the cell. An atom moves by 1.5 Å or more, so that distance is too long if a like site lies nearer. By the forces that set off that motion, the phonons' mean energy is 38 meV, and so the Huang–Rhys factor is 25. That makes the band 0.45 eV wide at half its height in the cold, and 0.56 eV at 300 K. The two states' parabolas cross 1.9 eV up, which is the classical barrier to capture without light. Any error in HSE06's gap passes into these energies. This capture is at the level (−2/−3), 3.59 eV above the valence-band top and 0.27 eV below the conduction-band bottom. That isn't among the levels above, since the state at a charge of −2 misses being stable by 0.16 eV where it comes nearest. In that state, with one unpaired electron and 63% of the atoms' spin on one Pb and two Zr, it has 2 Zr at 2.14 Å, 2 Pb at 2.19 to 2.51 Å and 3 O at 2.20 to 2.50 Å.", "At a charge of −1 and −3 at least one starting structure didn't settle, or rearranged the whole cell, and is left out.", "These numbers aren't settled, and are only for information. With the Fermi level at the valence-band top, the formation energy came out at 8.62 eV at a charge of −2 and 12.21 eV at −3. Counted from the valence-band top, the runs put the level (−1/−3) at 3.75 eV.", "With the Fermi level at the valence-band top, the formation energy is 2.50 eV at a charge of 0. By these runs that charge is never stable.", "H₂ is taken as no richer than at 1000 K and 1 bar, and all else is at 0 K. Steam and hydrogen's other gaseous compounds are counted only as solids at 0 K, so in a crystal that hydrogen reduces easily the true formation energy is higher. With the Fermi level less than 1.17 eV above the valence-band top its energy is below zero, so it would form until it had pushed the Fermi level back.", "The remaining notes are on the crystal's structure and ground state.", "The ground state's band edges weren't searched for again with spin–orbit coupling, so its gap with that may be too wide."]}, "run_times": {"this_property": ["Our DFT code, r²SCAN single point (40 atoms, 16 k-points): 17 s on 4 vCPUs (AMD EPYC).", "Our DFT code, HSE06 single point with band energies (40 atoms, 18 k-points, bands at 5 k-points): 3.3 min on 32 vCPUs (AMD EPYC).", "Our DFT code, r²SCAN single point with band energies (40 atoms, 32 k-points, bands at 4 k-points): 9 s on 16 vCPUs (AMD EPYC).", "Our DFT code, r²SCAN DFPT Γ-point phonons, permittivity and Born charges with their ground state (40 atoms, 16 k-points, further k-points of its own for the field's response): 2.6 min on 16 vCPUs (AMD EPYC).", "Our DFT code, r²SCAN DFPT Γ-point phonons with their ground state (40 atoms, 72 k-points): 5.9 min on 16 vCPUs (AMD EPYC).", "pydefect, finite-size charge corrections, 69 runs: 2 to 5 s each on 4 vCPUs, summing to 3.0 min.", "Its runs, timed or not, include those on the perfect crystal, and any on an element, but not those behind its hull of competing phases."]}}